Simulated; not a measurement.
{"formula": "Ca3MgO4", "space_group": "Pmmm", "property": "elastic stiffness", "method": {"name": "r²SCAN, from the stresses under strains of about 1% with the atoms relaxed, at 0 K", "program": "dft", "known_error": "In our tests of r²SCAN on semiconductors and insulators without moments, the bulk modulus was typically 6% from the measured one (167 crystals), and the shear modulus 4%, mostly too high (57)."}, "notes": ["The constants are the independent ones, in Voigt's notation, with x along a and y in the plane of a and b.", "The first three moduli are a polycrystal's, as Hill's means of Reuss's and Voigt's bounds, and they give the sound speeds and the Debye temperature. The hydrostatic bulk modulus is a single crystal's, in the limit of zero pressure. The minimum conductivity is Cahill's estimate of what vibrations alone would carry in the same solid fully disordered, at high temperature, and isn't the crystal's.", "An elastically stable crystal can still have unstable vibrations.", "The remaining notes are on the crystal's structure and ground state.", "The gap in r²SCAN is typically 20 to 30% too narrow, by our tests."], "values": {"bulk_modulus_GPa": 125, "shear_modulus_GPa": 86.4, "young_modulus_GPa": 211, "poisson_ratio": 0.22, "elastically_stable": true, "elastic_constants_GPa": {"C11": 243, "C12": 63.6, "C13": 67.2, "C22": 239, "C23": 66.8, "C33": 248, "C44": 87.2, "C55": 80.8, "C66": 86.5}, "density_g_per_cm3": 3.4, "hydrostatic_bulk_modulus_GPa": 125, "bulk_modulus_bounds_GPa": [125, 125], "shear_modulus_bounds_GPa": [86.3, 86.4], "universal_anisotropy_index": 0.01, "bulk_over_shear_modulus": 1.45, "young_moduli_along_x_y_z_GPa": [215, 212, 219], "linear_compressibilities_along_x_y_z_per_TPa": [2.69, 2.75, 2.56], "longitudinal_sound_speed_km_per_s": 8.41, "transverse_sound_speed_km_per_s": 5.04, "mean_sound_speed_km_per_s": 5.58, "debye_temperature_K": 711, "minimum_lattice_thermal_conductivity_W_per_m_K": 1.9}, "structure": {"cell": {"a": 3.284, "b": 4.7, "c": 6.607}, "sites": [["Ca", "1a", 0, 0, 0], ["Ca", "2t", 0.5, 0.5, 0.2577], ["Mg", "1c", 0, 0, 0.5], ["O", "1e", 0, 0.5, 0], ["O", "1g", 0, 0.5, 0.5], ["O", "2s", 0.5, 0, 0.2707]], "relaxed_in": "r²SCAN", "starting_structure": "a calculated one from the Open Quantum Materials Database"}, "ground_state": {"method": "r²SCAN", "program": "dft", "energy_above_hull_meV_per_atom": 85, "magnetic_order": "none"}, "run_times": {"this_property": ["r²SCAN relaxation in a fixed cell for the elastic constants, 6 runs (8 atoms, 200 k-points): from 6 s to 8 s (both of those: 4 steps) on 16 vCPUs (AMD EPYC), summing to 42 s."]}}